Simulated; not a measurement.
{"formula": "UNF", "space_group": "P4/nmm", "property": "refractive index and optical absorption", "method": {"name": "r²SCAN by independent particles, moved to HSE06's gap, without excitons, local fields, phonons or spin–orbit coupling", "program": "dft", "known_error": "We have no test on magnets, and in our tests on 54 other crystals with direct gaps over 1.2 eV, it missed the refractive index measured below the gap by 3% on average."}, "notes": ["Spin–orbit coupling, which is left out, splits a partly filled f shell, and may change the gap and this spectrum markedly.", "The onsets share the error of HSE06's gap. We have no test on such magnets, and in our tests on four magnetic dioxides of actinides HSE06 missed the measured gap by 0.3 eV on average.", "The remaining notes are on the crystal's structure and ground state.", "A partly filled 5f shell has several states in r²SCAN, and a calculation can end in one that is up to 0.1 eV per atom above the lowest, with another gap and another ranking of the magnetic orders. In our tests against measurement, r²SCAN bound U₂N₃ too strongly, by 0.12 to 0.15 eV per atom, though it had UN's formation energy right.", "The ground state's moments on uranium are the spins alone, without the orbital moments that spin–orbit coupling brings. The real moments on uranium, and their order, may be quite different, or they may vanish.", "r²SCAN puts the filled 5f levels of uranium too high and the empty ones too low, so the real gap may be much wider than r²SCAN's, as it was by 1.5 to 2 eV in our tests of three dioxides.", "The ground state's two gaps alone don't show whether spin–orbit coupling has inverted the bands.", "With spin–orbit coupling a gap in r²SCAN is usually too narrow, unless the bands are inverted, so it needn't be nearer the real one than the gap without.", "r²SCAN can choose the wrong magnetic order, or give one to a crystal that really has none."], "caution": "Some of these results are doubtful; see the notes after them.", "structure": {"origin_choice": 2, "cell": {"a": 3.922, "c": 5.737}, "sites": [["U", "2c", 0.25, 0.25, 0.2014], ["N", "2a", 0.75, 0.25, 0], ["F", "2b", 0.75, 0.25, 0.5]], "relaxed_in": "r²SCAN", "starting_structure": "a guess, made by putting other elements into another crystal's structure, and relaxing or resizing it with learned potentials"}, "values": {"refractive_index_at_long_wavelengths": 2.48, "electronic_permittivity": 6.16, "refractive_index_at_589_nm": 2.91, "refractive_index_at_589_nm_by_polarisation": {"across c": 3.01, "along c": 2.69}, "birefringence_at_long_wavelengths": 0.136, "birefringence_at_589_nm": 0.321, "abbe_number": null, "onset_of_direct_absorption_at_1_per_μm_eV": 2.44, "onset_above_band_gap_eV": 0.0, "onset_of_direct_absorption_at_10_per_μm_eV": 2.44, "direct_absorption_at_589_nm_per_μm": 0, "efficiency_of_an_ideal_solar_cell_0.5_μm_thick_by_direct_absorption_percent": 13.7}, "ground_state": {"method": "r²SCAN", "program": "dft", "energy_above_hull_meV_per_atom": 0, "magnetic_order": "antiferromagnetic"}, "notes_on_the_results": {"notes": ["Every transition is moved up by 1.83 eV, which makes the least direct gap 2.44 eV, as in HSE06. That is also its band gap.", "The transition across r²SCAN's least direct gap is weak: its Kane energy 2|p|²/m is 0.03 eV, as a mean over polarisations (0.05 across c and 0.00 along c). No transition at that point up to 3.0 eV higher has a mean Kane energy of 1 eV. But absorption is strong just above that gap, so the transition across the least direct gap doesn't describe the edge.", "The polarisations' onsets lie close together: their spread, from where one reaches 1 per μm to where all do, is 0.06 eV.", "Up to 9 eV, the mean ε₂, smoothed by 0.1 eV, has peaks of 8.5 at 2.6 eV and 8.5 at 5.8 eV.", "The mean index doesn't rise from 656 nm to 486, where it is 2.75 and 2.74, so it has no Abbe number.", "Sunlight (AM1.5G) offers 6.9 mA/cm² above the band gap of 2.44 eV, of which a film 500 nm thick on a mirror, with no reflection at its front, absorbs 6.9. With only the radiative loss of a perfect absorber with that gap, a film's efficiency would be 13.7%. That is as uncertain as the absorption near the edge.", "The shift exceeds the gap that it corrects, so the strength of the absorption near the edge is uncertain. Where that absorption is strong, the index is uncertain too, even at long wavelengths. In a magnet one shift for all transitions is crude, and those within an ion's own shell, which colour many such crystals, are missing. With uranium, spin–orbit coupling could lower the edge by anything from almost nothing to about 1.2 eV, and no value from this spectrum is corrected for that. If p, d or f levels of uranium form a band edge, spin–orbit coupling mixes them, which can brighten a weak or forbidden transition, though not one that parity forbids. r²SCAN misplaces the f levels of uranium, so the transitions from or to them are unreliable."]}, "run_times": {"this_property": ["HSE06 single point with band energies, 2 runs (12 atoms, 36 k-points, bands at 6 k-points, spin-polarised): 1.9 to 2.8 min each on 16 vCPUs (AMD EPYC).", "PBEsol+U single point, 8 runs (12 atoms, 16 k-points, spin-polarised): 9 to 55 s each on 4 vCPUs, summing to 4.6 min.", "PBEsol+U search for the lowest filling of the orbitals (12 atoms, 16 k-points, spin-polarised, light settings): 2.8 min on 4 vCPUs (AMD EPYC).", "r²SCAN single point with independent-particle optics, 2 runs (12 atoms, 256 k-points, spin-polarised): 58 s (1 k-point for the optics, 65 empty bands) and 24 min (86 empty bands, k·p interpolation between the k-points) on 4 vCPUs (Intel Xeon).", "Together these used 3.4 vCPU-hours."]}}